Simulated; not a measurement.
{"formula": "FeRhI6", "space_group": "P-31m", "property": "magnetocrystalline anisotropy and orbital moments", "method": {"name": "r²SCAN with spin–orbit coupling, in the projected form, by second variation", "program": "dft", "known_error": "On insulators with first-row d³ or high-spin d⁵ ions in our tests, it missed the measured anisotropy by up to 0.35 meV per magnetic atom. On eight of those in the DFT code, second variation missed by up to 0.13 meV, which was half of that crystal's measured value, and gave the wrong sign for one with a tiny anisotropy. r²SCAN has no unique form for spins that can tilt. On 60 random magnets with small cells, in the DFT code but with older PAW data and coarser k-meshes, the spin–orbit part in its multicollinear form, which we trust less, differed from the projected form's by a median of 21%, and had the other sign for 6. In the projected form, second variation came within 10% of self-consistent runs for 56 of the 58 of those that had both."}, "notes": ["In the calculated order, spins are opposed in all of the Fe–Fe pairs at 6.61 Å and in none at 6.97 Å. The real crystal's pattern can be another.", "None of the insulators with first-row d³ or high-spin d⁵ ions that we set against measurement had a measured anisotropy over 0.3 meV per magnetic atom. Where the calculated one was larger, PBE and r²SCAN have differed by as much as a factor of two or three.", "The anisotropy is for 0 K, and includes the dipolar energy. We haven't tested the orbital moments against measurements.", "The remaining notes are on the crystal's structure and ground state.", "In our tests on five chlorides and bromides, the gap in r²SCAN with a U was up to 1.5 eV too narrow.", "With spin–orbit coupling a gap in r²SCAN+U+rVV10 is usually too narrow, so it needn't be nearer the real one than the gap without.", "r²SCAN+U+rVV10 can choose the wrong magnetic order, or give one to a crystal that really has none."], "caution": "The crystal's structure or ground state is in some doubt; see the notes after the results.", "values": {"anisotropy_constant_MJ_per_m3": -2.8, "anisotropy_energy_meV_per_magnetic_atom": -4.9, "easy_plane_at_right_angles_to": "c", "direction_is_clear_of_the_known_error": true, "orbital_moments_μB": {"spins along c": {"Fe": 0.177, "I": 0.017}, "spins along [210]": {"Fe": 0.089, "I": 0.019}}}, "structure": {"cell": {"a": 6.969, "c": 6.61}, "sites": [["Fe", "1a", 0, 0, 0], ["Rh", "1b", 0, 0, 0.5], ["I", "6k", 0.3111, 0, 0.2599]], "relaxed_in": "r²SCAN+U+rVV10 (U = 2.5 eV on Fe)", "starting_structure": "a calculated one from the Alexandria database"}, "ground_state": {"method": "r²SCAN+U+rVV10", "program": "dft", "energy_above_hull_meV_per_atom": 70, "magnetic_order": "antiferromagnetic"}, "notes_on_the_results": {"notes": ["Spin–orbit coupling is added to the collinear state by second variation. In r²SCAN the spin moments within atomic spheres are Fe ±3.78, I ±0.10 μB. This calculation leaves out the U, so its moments and gap differ from the ground state's. Without spin–orbit coupling, and on a rough k-mesh, the gap is about 0.7 eV.", "The spins lie in the plane at right angles to c. Along c they cost 4.86 meV per magnetic atom more, so K = −2.80 MJ/m³.", "In meV per magnetic atom, the energy along [210] less that along c is made of −4.83 from spin–orbit coupling in second variation and −0.03 from the dipolar fields between the atoms (without a sample's shape). Half the change in each element's spin–orbit energy is Fe +2.00, Rh −0.77, I −6.93. That splits what two elements cause together equally between them, and would add up to the first part if second order were exact.", "Orbital moments are means over a site's atoms, projected on orthogonalised (Löwdin) atomic orbitals, in second variation, and positive where parallel to the atom's spin.", "The dipolar part is summed over the spin density of the run without spin–orbit coupling. It leaves out each atom's field on itself, taking an atom to be all the points that lie nearest to it.", "In its projected form, r²SCAN sees the spin density only along the direction that is being tested, so a tilt of the spins away from that direction has no exchange field.", "The finest k-mesh has 240 points, with a smearing of 0.05 eV. The directions are compared by their free energies at that smearing. The PAW data and the cutoff, of 561 eV, are the defaults of the DFT code.", "The remaining notes are on the crystal's structure and ground state.", "The crystal's relaxation began in space group C2/m with 8 atoms in the primitive cell, and ended within 0.03 Å of the higher symmetry of space group P-31m.", "The ground state's band edges weren't searched for again with spin–orbit coupling, so its gap with that may be too wide."]}, "run_times": {"this_property": ["r²SCAN single point (16 atoms, 30 k-points, spin-polarised): 25 s on 8 vCPUs (Intel Xeon).", "NumPy and SciPy, dipolar sum over the spin density: 12 s on 8 vCPUs (Intel Xeon).", "r²SCAN single point with force-theorem magnetic anisotropy, continued from the converged state, 2 runs (16 atoms, 30 k-points, spin-polarised): 61 s and 3.8 min (240-point k-mesh for the non-self-consistent bands) on 8 vCPUs (Intel Xeon).", "Together these used 44 vCPU-minutes."]}}